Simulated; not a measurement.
{"formula": "K2Ca2SbP", "space_group": "P4mm", "property": "refractive index and optical absorption", "method": {"name": "r²SCAN+rVV10 by independent particles, moved to HSE06's gap, without excitons, local fields, phonons or spin–orbit coupling", "program": "dft", "known_error": "In our tests on 54 crystals with direct gaps over 1.2 eV, it missed the refractive index measured below the gap by 3% on average, while Abbe numbers were about a quarter too high, and absorption near the edge was often only half the measured."}, "notes": ["The onsets share the error of HSE06's gap. In our tests on 150 semiconductors to which it gave 1 to 4 eV, HSE06 missed the measured gap by 0.3 eV on average, and was up to about 1 eV too narrow in ionic ones.", "The remaining notes are on the crystal's structure and ground state.", "The gap in r²SCAN+rVV10 is typically 20 to 30% too narrow, by our tests.", "With spin–orbit coupling a gap in r²SCAN+rVV10 is usually too narrow, so it needn't be nearer the real one than the gap without."], "caution": "Some of these results are doubtful; see the notes after them.", "values": {"refractive_index_at_long_wavelengths": 2.4, "electronic_permittivity": 5.76, "refractive_index_at_589_nm": 2.79, "refractive_index_at_589_nm_by_polarisation": {"across c": 2.78, "along c": 2.8}, "birefringence_at_long_wavelengths": 0.016, "birefringence_at_589_nm": 0.02, "abbe_number": null, "onset_of_direct_absorption_at_1_per_μm_eV": 2.31, "onset_above_band_gap_eV": 0.11, "onset_of_direct_absorption_at_10_per_μm_eV": 2.73, "direct_absorption_at_589_nm_per_μm": 0, "efficiency_of_an_ideal_solar_cell_0.5_μm_thick_by_direct_absorption_percent": 15.7}, "structure": {"cell": {"a": 5.129, "c": 7.873}, "sites": [["K", "1a", 0, 0, 0], ["K", "1b", 0.5, 0.5, 0.2555], ["Ca", "2c", 0.5, 0, 0.6507], ["Sb", "1a", 0, 0, 0.4274], ["P", "1b", 0.5, 0.5, 0.8222]], "relaxed_in": "r²SCAN+rVV10", "starting_structure": "a calculated one from the Open Quantum Materials Database"}, "ground_state": {"method": "r²SCAN+rVV10", "program": "dft", "energy_above_hull_meV_per_atom": 31, "magnetic_order": "none"}, "notes_on_the_results": {"notes": ["Every transition is moved up by 0.18 eV, which makes the least direct gap 2.24 eV, as in HSE06. The band gap in HSE06 is 2.20 eV, and without phonons nothing is absorbed between the two.", "The transition across r²SCAN+rVV10's least direct gap, at Γ, is allowed: its Kane energy 2|p|²/m is 1.78 eV, as a mean over polarisations (2.7 across c and 0.00 along c). That is summed over the 2 transitions within about 0.03 eV of the lowest.", "The polarisations' onsets lie close together: their spread, from where one reaches 1 per μm to where all do, is 0.03 eV.", "Up to 9 eV, the mean ε₂, smoothed by 0.1 eV, has a peak of 12 at 3.7 eV.", "The mean index rises by 0.4618 from 656 to 486 nm, for an Abbe number of 3.9, which doesn't count, since the crystal absorbs at or near those wavelengths.", "Sunlight (AM1.5G) offers 10.7 mA/cm² above the band gap of 2.20 eV, of which a film 500 nm thick on a mirror, with no reflection at its front, absorbs 9.0. With only the radiative loss of a perfect absorber with that gap, a film's efficiency would be 15.7%.", "Spin–orbit coupling, which is left out, narrows the least direct gap by 0.16 eV, and may move the onsets by as much. The absorption at 589 nm could then be much stronger."]}, "run_times": {"this_property": ["HSE06 single point with band energies (6 atoms, 75 k-points, bands at 5 k-points): 16 s on 16 vCPUs (Intel Xeon).", "r²SCAN+rVV10 single point with independent-particle optics (6 atoms, 96 k-points, 48-point k-mesh for the optics, 75 bands, k·p interpolation between the k-points): 40 s on 4 vCPUs (Intel Xeon).", "r²SCAN+rVV10 single point with independent-particle optics (6 atoms, 96 k-points, 1 k-point for the optics, 23 empty bands): 27 s on 4 vCPUs (Intel Xeon).", "Together these used 8.7 vCPU-minutes."]}}